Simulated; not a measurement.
{"material": "YGa on AlGaN₂(000-1)", "family": "contacts to nitride semiconductors", "design": {"semiconductor": "AlGaN2", "face": "(000-1)", "contact": "YGa"}, "name": "YGa on AlGaN₂(000-1)", "semiconductor": "AlGaN2", "semiconductor_face": "(000-1)", "contact": "YGa", "contact_structure": "relaxed from COD 2310244", "contact_space_group": "Cmcm", "spin": "none, so any magnetic order is left out", "terminating_element": null, "segregated_element": null, "method": "Periodic cells of alternating semiconductor and contact, each with two interfaces and its own orientation of the contact, which takes the strain. The learned potential PET-MAD chose each cell's endings and arrangement. Our DFT code then relaxed all but the semiconductor's middle in r²SCAN (PAW, 480 eV). A barrier joins r²SCAN's Fermi level to the bulk's HSE06 band edges through the electrostatic potential in that middle, with spin–orbit coupling in the valence edge. It is the named face's, and the interface energy is the mean of that face's and the opposite one's. The interface energy is against the bulk semiconductor and the strained contact, whose strain energy is the learned potential's, at the chemical potentials given, which are in the middle of any range that is left free, and against the pure element for any added atoms. That with no reservoir has each cell at the potentials that favour it least, of those that the two crystals allow with the difference between the two mixed elements held as given. A relaxation has settled once its forces are under 0.12 eV/Å and the next step promises under 0.03 eV, or once they are under 0.35 eV/Å and two steps have gained under 0.03 eV.", "check_against_measurements": {"summary": "This method failed its comparison with measurements on such contacts. Against published electron barriers of 13 contacts on GaN and AlN, it was 1.16 eV off (root mean square), though studies of n-type and p-type layers differ by more than that among themselves. Within one study, the difference between two contacts was 1.00 eV off, which is worse than the 0.42 eV of predicting none. AlGaN₂, BN, most compounds and interface energies are unchecked. That comparison came before the search was made to favour stoichiometric faces, and a rerun of most of its cases was still worse than predicting none. The calculated gaps of GaN and AlN are 3.15 and 5.61 eV, against a measured 3.43 (Liu et al., MRS Proceedings) and 6.02 (Physical Review B 82, 075208, 2010). So these values are this method's, and aren't known to be a real contact's.", "properties": {}}, "notes": ["across this face the ordered alloy is a stack of pure planes, and each face is tried with only three of its four endings, so which parent compound's layer the contact meets, and a surplus of up to a plane, needn't be a preference", "on this polar face the barrier is rough, as the potential's slope in the semiconductor's middle is followed in a straight line to the face", "every interface is clean and at 0 K; the search lets the outer 3 to 4 Å of each crystal mix, which for a reactive metal can take up most or all of the contact, as that may be only 11 Å thick", "the search is short and can miss the lowest arrangement, and the barriers have no image lowering or band bending", "the k-mesh is shifted to leave out the zone's centre, so states at a band's very edge aren't sampled; a negative barrier means that the Fermi level lies in the band, and its size is rough", "VASP supplied the band edges' small steps from the k-mesh to the true extrema, and the spin–orbit shift", "the two mixed elements' chemical potentials differ as the energies of formation of AlN and GaN do, or as nearly as the contact allows", "in choosing the cells, any more or less N than a stoichiometric face has was priced at whichever end of the semiconductor's range of chemical potentials favours it least", "AlGaN₂ is an ordered crystal, which stands for the alloy with equal parts", "the search could add or remove outer atoms, so the element that meets the contact needn't be the one that usually ends this face"], "caution": "Some of these results are doubtful; see the notes after them.", "electron_barrier_eV": 1.67, "hole_barrier_eV": 2.51, "hse06_band_gap_eV": 4.18, "interface_energy_J_per_m2": 0.74, "interface_energy_with_no_reservoir_J_per_m2": 1.42, "values_are": "means over the cells", "cells_without_a_result": 0, "barrier_standard_error_eV": 0.18, "barrier_standard_error_is": "from these cells' scatter", "chemical_potentials_against_the_elements_eV": {"Al": -2.6, "Ga": -0.65, "N": -0.65, "Y": -0.91}, "cells": [{"contact_face": "(111)", "contact_strains_percent": [5.9, -3.1], "area_angstrom2": 68.5, "formula": "Al32Ga51N70Y21", "electron_barrier_eV": 1.79, "hole_barrier_eV": 2.39, "interface_energy_J_per_m2": 0.62, "rough_electron_barrier_at_the_opposite_face_eV": 1.28, "k_mesh": [4, 4, 1], "largest_force_eV_per_angstrom": 0.061, "relaxation_settled": true, "thickest_mixed_layer_angstrom": 1.4, "contact_atoms": 39, "contact_atoms_over_3.6_angstrom_from_the_semiconductors": 20, "structure_from_the_learned_potential": {"lattice_angstrom": [[-3.145, 5.448, 0.0], [-7.864, -8.172, 0.0], [-4.082, -2.336, 35.882]], "species": ["Y", "Ga", "Y", "Ga", "Ga", "Ga", "Ga", "Y", "Y", "Y", "Ga", "Ga", "N", "N", "N", "N", "Y", "Y", "Ga", "Ga", "Ga", "N", "N", "N", "N", "Ga", "N", "N", "N", "N", "Ga", "Ga", "Ga", "Ga", "Al", "Al", "Al", "Al", "Al", "Al", "Al", "Al", "N", "N", "N", "N", "N", "N", "N", "N", "Ga", "Ga", "Ga", "Ga", "Ga", "Ga", "Ga", "Ga", "N", "N", "N", "N", "N", "N", "N", "N", "Al", "Al", "Al", "Al", "Al", "Al", "Al", "Al", "N", "N", "N", "N", "N", "N", "N", "N", "Ga", "Ga", "Ga", "Ga", "Ga", "Ga", "Ga", "Ga", "N", "N", "N", "N", "N", "N", "N", "N", "Al", "Al", "Al", "Al", "Al", "Al", "Al", "Al", "N", "N", "N", "N", "N", "N", "N", "N", "Ga", "Ga", "Ga", "Ga", "Ga", "Ga", "Ga", "Ga", "N", "N", "N", "N", "N", "N", "N", "N", "Al", "Al", "Al", "Al", "Al", "Al", "Al", "Al", "N", "N", "N", "N", "N", "N", "N", "N", "Y", "Y", "Y", "Ga", "Y", "N", "N", "Ga", "Ga", "Y", "Ga", "Y", "Y", "Y", "Ga", "Ga", "Ga", "Ga", "Y", "Y", "Y", "Y", "Ga", "Ga", "Ga", "Ga", "Y", "Y"], "cartesian_positions_angstrom": [[-6.847, -3.482, -14.288], [-7.806, -0.473, -14.107], [-2.704, 0.256, -14.126], [-3.847, 3.25, -14.307], [-4.571, -3.86, -12.513], [-3.393, 4.896, -12.497], [-8.798, -1.904, -12.295], [-8.716, -5.71, -11.618], [-4.725, -1.256, -11.194], [-4.803, 2.29, -11.206], [-6.977, -3.025, -10.669], [-2.189, 0.099, -10.701], [-2.841, 3.39, -11.282], [-2.892, -1.65, -10.031], [-8.058, -4.417, -9.88], [-5.466, 0.488, -9.95], [-10.077, -3.235, -9.95], [-7.706, 0.001, -10.166], [-3.095, -1.769, -8.123], [-4.807, 0.794, -8.132], [-7.874, -4.522, -7.982], [-4.678, -2.604, -7.3], [-6.333, -5.362, -7.19], [-10.954, -2.722, -7.426], [-4.797, 2.624, -7.342], [-6.328, -1.893, -8.069], [-3.158, 0.025, -7.383], [-7.823, -2.759, -7.188], [-6.314, -0.083, -7.248], [-9.394, -5.522, -7.314], [-1.592, 0.903, -8.231], [-3.178, 3.543, -7.399], [-9.222, -1.649, -7.946], [-4.697, -4.457, -7.287], [-7.86, -2.736, -5.341], [-6.246, -0.044, -5.339], [-4.787, 2.671, -5.395], [-6.336, -5.45, -5.296], [-4.71, -2.622, -5.351], [-3.129, 0.015, -5.468], [-9.392, -5.495, -5.381], [0.009, 0.041, -5.437], [-9.442, -1.817, -4.816], [-4.705, -4.509, -4.909], [-3.134, -1.788, -4.826], [-7.884, -4.546, -4.784], [-6.296, -1.822, -4.783], [-4.706, 0.888, -4.822], [-3.156, 3.617, -4.976], [-1.561, 0.888, -4.84], [-9.436, -1.816, -2.846], [-4.718, -4.54, -2.846], [-3.145, -1.816, -2.846], [-7.864, -4.54, -2.846], [-6.291, -1.816, -2.846], [-4.718, 0.908, -2.846], [-3.145, 3.632, -2.846], [-1.573, 0.908, -2.846], [-7.864, -2.724, -2.178], [-6.291, 0.0, -2.178], [-4.718, 2.724, -2.178], [-6.291, -5.448, -2.178], [-4.718, -2.724, -2.178], [-3.145, 0.0, -2.178], [-9.436, -5.448, -2.178], [0.0, 0.0, -2.178], [-7.864, -2.724, -0.286], [-6.291, 0.0, -0.286], [-4.718, 2.724, -0.286], [-6.291, -5.448, -0.286], [-4.718, -2.724, -0.286], [-3.145, 0.0, -0.286], [-9.436, -5.448, -0.286], [0.0, 0.0, -0.286], [-9.436, -1.816, 0.286], [-4.718, -4.54, 0.286], [-3.145, -1.816, 0.286], [-7.864, -4.54, 0.286], [-6.291, -1.816, 0.286], [-4.718, 0.908, 0.286], [-3.145, 3.632, 0.286], [-1.573, 0.908, 0.286], [-9.436, -1.816, 2.252], [-4.718, -4.54, 2.252], [-3.145, -1.816, 2.252], [-7.864, -4.54, 2.252], [-6.291, -1.816, 2.252], [-4.718, 0.908, 2.252], [-3.145, 3.632, 2.252], [-1.573, 0.908, 2.252], [-7.864, -2.724, 2.919], [-6.291, 0.0, 2.919], [-4.718, 2.724, 2.919], [-6.291, -5.448, 2.919], [-4.718, -2.724, 2.919], [-3.145, 0.0, 2.919], [-9.436, -5.448, 2.919], [0.0, 0.0, 2.919], [-7.86, -2.722, 4.806], [-6.289, -0.0, 4.811], [-4.72, 2.724, 4.808], [-6.288, -5.445, 4.81], [-4.718, -2.728, 4.814], [-3.144, -0.003, 4.811], [-9.437, -5.443, 4.805], [0.001, 0.002, 4.81], [-9.43, -1.815, 5.388], [-4.717, -4.546, 5.401], [-3.149, -1.822, 5.392], [-7.864, -4.536, 5.395], [-6.293, -1.817, 5.398], [-4.717, 0.908, 5.387], [-3.147, 3.633, 5.388], [-1.571, 0.916, 5.381], [-9.421, -1.81, 7.336], [-7.872, -4.53, 7.346], [-1.575, 0.933, 7.33], [-3.155, 3.632, 7.343], [-6.294, -1.814, 7.354], [-4.705, 0.912, 7.341], [-3.153, -1.835, 7.351], [-4.716, -4.558, 7.363], [-3.127, -0.008, 7.98], [-7.857, -8.155, 7.975], [-9.442, -5.427, 8.036], [-4.743, -2.743, 8.021], [-6.268, 0.0, 8.032], [-6.31, -5.452, 8.03], [-4.718, 2.722, 8.023], [-7.863, -2.719, 8.061], [-3.1, -0.033, 9.848], [-7.872, -8.12, 9.819], [-6.341, -5.442, 9.904], [-4.778, -2.799, 9.898], [-9.456, -5.403, 9.929], [-6.173, 0.048, 9.915], [-7.865, -2.745, 9.945], [-4.735, 2.739, 9.923], [-3.208, -1.858, 10.446], [-4.714, -4.624, 10.52], [-1.56, 0.94, 10.532], [-4.595, 0.922, 10.536], [-7.884, -4.532, 10.568], [-3.191, 3.694, 10.554], [-6.299, -1.778, 10.64], [-9.431, -1.81, 10.634], [-7.826, -0.799, 12.148], [-3.068, 1.605, 12.356], [-3.886, -1.723, 12.544], [-7.88, -4.68, 12.62], [-3.176, 5.081, 12.562], [-2.27, -0.395, 13.208], [-9.746, -4.836, 13.263], [-6.175, 1.124, 13.841], [-8.216, -2.106, 15.034], [-6.02, -4.627, 15.13], [-4.309, 1.76, 15.326], [-2.216, -0.589, 15.356], [-5.792, -0.885, 16.072], [-1.742, 3.245, 15.459], [-7.472, -7.409, 15.925], [-3.605, -3.222, 16.121], [-7.337, -5.558, 17.755], [-3.376, -1.495, 18.005], [-4.356, 1.586, 18.24], [-8.294, -2.552, 18.032], [-4.733, -4.247, 18.658], [-0.765, -0.056, 18.728], [-1.825, 3.007, 18.908], [-5.77, -1.173, 19.032], [-9.392, -3.234, 20.797], [-5.428, 0.607, 20.963], [-3.322, -1.743, 20.901], [-7.312, -5.746, 20.858]]}, "structure_relaxed_in_r2scan": {"lattice_angstrom": [[-3.145, 5.448, 0.0], [-7.864, -8.172, 0.0], [-4.285, -2.265, 35.813]], "species": ["Y", "Ga", "Y", "Ga", "Ga", "Ga", "Ga", "Y", "Y", "Y", "Ga", "Ga", "N", "N", "N", "N", "Y", "Y", "Ga", "Ga", "Ga", "N", "N", "N", "N", "Ga", "N", "N", "N", "N", "Ga", "Ga", "Ga", "Ga", "Al", "Al", "Al", "Al", "Al", "Al", "Al", "Al", "N", "N", "N", "N", "N", "N", "N", "N", "Ga", "Ga", "Ga", "Ga", "Ga", "Ga", "Ga", "Ga", "N", "N", "N", "N", "N", "N", "N", "N", "Al", "Al", "Al", "Al", "Al", "Al", "Al", "Al", "N", "N", "N", "N", "N", "N", "N", "N", "Ga", "Ga", "Ga", "Ga", "Ga", "Ga", "Ga", "Ga", "N", "N", "N", "N", "N", "N", "N", "N", "Al", "Al", "Al", "Al", "Al", "Al", "Al", "Al", "N", "N", "N", "N", "N", "N", "N", "N", "Ga", "Ga", "Ga", "Ga", "Ga", "Ga", "Ga", "Ga", "N", "N", "N", "N", "N", "N", "N", "N", "Al", "Al", "Al", "Al", "Al", "Al", "Al", "Al", "N", "N", "N", "N", "N", "N", "N", "N", "Y", "Y", "Y", "Ga", "Y", "N", "N", "Ga", "Ga", "Y", "Ga", "Y", "Y", "Y", "Ga", "Ga", "Ga", "Ga", "Y", "Y", "Y", "Y", "Ga", "Ga", "Ga", "Ga", "Y", "Y"], "cartesian_positions_angstrom": [[-6.643, -3.643, -14.343], [-7.543, -0.609, -14.0], [-2.418, 0.112, -14.094], [-3.608, 3.155, -14.205], [-4.412, -3.878, -12.582], [-3.151, 4.901, -12.401], [-8.501, -2.247, -12.32], [-8.618, -5.705, -11.617], [-4.503, -1.366, -11.174], [-4.629, 2.236, -11.194], [-6.634, -3.251, -10.49], [-2.041, 0.076, -10.622], [-2.72, 3.389, -11.198], [-2.697, -1.68, -9.992], [-7.953, -4.492, -9.842], [-5.201, 0.418, -9.993], [-9.887, -3.307, -9.794], [-7.373, -0.181, -10.396], [-3.084, -1.787, -8.09], [-4.796, 0.775, -8.111], [-7.828, -4.531, -7.925], [-4.666, -2.606, -7.283], [-6.312, -5.293, -7.102], [-10.949, -2.73, -7.43], [-4.782, 2.605, -7.311], [-6.299, -1.845, -7.98], [-3.14, 0.013, -7.358], [-7.861, -2.726, -7.21], [-6.361, -0.016, -7.289], [-9.4, -5.511, -7.306], [-1.571, 0.884, -8.168], [-3.189, 3.545, -7.393], [-9.122, -1.448, -8.028], [-4.787, -4.396, -7.974], [-7.866, -2.717, -5.357], [-6.312, -0.01, -5.404], [-4.789, 2.661, -5.384], [-6.286, -5.406, -5.289], [-4.716, -2.692, -5.394], [-3.144, -0.004, -5.456], [-9.386, -5.488, -5.376], [0.025, 0.055, -5.456], [-9.443, -1.8, -4.794], [-4.702, -4.507, -4.784], [-3.141, -1.805, -4.809], [-7.888, -4.532, -4.766], [-6.296, -1.813, -4.793], [-4.72, 0.877, -4.813], [-3.153, 3.623, -4.931], [-1.562, 0.888, -4.829], [-9.436, -1.816, -2.846], [-4.718, -4.54, -2.846], [-3.145, -1.816, -2.846], [-7.864, -4.54, -2.846], [-6.291, -1.816, -2.846], [-4.718, 0.908, -2.846], [-3.145, 3.632, -2.846], [-1.573, 0.908, -2.846], [-7.864, -2.724, -2.178], [-6.291, 0.0, -2.178], [-4.718, 2.724, -2.178], [-6.291, -5.448, -2.178], [-4.718, -2.724, -2.178], [-3.145, 0.0, -2.178], [-9.436, -5.448, -2.178], [0.0, 0.0, -2.178], [-7.864, -2.724, -0.286], [-6.291, 0.0, -0.286], [-4.718, 2.724, -0.286], [-6.291, -5.448, -0.286], [-4.718, -2.724, -0.286], [-3.145, 0.0, -0.286], [-9.436, -5.448, -0.286], [0.0, 0.0, -0.286], [-9.436, -1.816, 0.286], [-4.718, -4.54, 0.286], [-3.145, -1.816, 0.286], [-7.864, -4.54, 0.286], [-6.291, -1.816, 0.286], [-4.718, 0.908, 0.286], [-3.145, 3.632, 0.286], [-1.573, 0.908, 0.286], [-9.436, -1.816, 2.252], [-4.718, -4.54, 2.252], [-3.145, -1.816, 2.252], [-7.864, -4.54, 2.252], [-6.291, -1.816, 2.252], [-4.718, 0.908, 2.252], [-3.145, 3.632, 2.252], [-1.573, 0.908, 2.252], [-7.864, -2.724, 2.919], [-6.291, 0.0, 2.919], [-4.718, 2.724, 2.919], [-6.291, -5.448, 2.919], [-4.718, -2.724, 2.919], [-3.145, 0.0, 2.919], [-9.436, -5.448, 2.919], [0.0, 0.0, 2.919], [-7.862, -2.723, 4.811], [-6.291, -0.001, 4.817], [-4.721, 2.722, 4.813], [-6.29, -5.447, 4.816], [-4.72, -2.73, 4.819], [-3.146, -0.004, 4.817], [-9.438, -5.444, 4.811], [-0.0, 0.001, 4.814], [-9.432, -1.816, 5.385], [-4.72, -4.548, 5.397], [-3.15, -1.824, 5.386], [-7.865, -4.536, 5.39], [-6.295, -1.818, 5.392], [-4.718, 0.907, 5.381], [-3.149, 3.633, 5.384], [-1.572, 0.915, 5.378], [-9.424, -1.813, 7.342], [-7.872, -4.53, 7.353], [-1.573, 0.931, 7.337], [-3.156, 3.632, 7.348], [-6.294, -1.815, 7.358], [-4.703, 0.912, 7.345], [-3.154, -1.838, 7.356], [-4.717, -4.56, 7.369], [-3.126, -0.011, 7.966], [-7.858, -8.158, 7.974], [-9.443, -5.428, 8.02], [-4.743, -2.744, 8.009], [-6.266, -0.0, 8.013], [-6.312, -5.456, 8.018], [-4.717, 2.722, 8.013], [-7.864, -2.719, 8.049], [-3.104, -0.034, 9.847], [-7.883, -8.127, 9.833], [-6.339, -5.448, 9.91], [-4.782, -2.801, 9.902], [-9.454, -5.404, 9.929], [-6.179, 0.046, 9.911], [-7.867, -2.745, 9.953], [-4.731, 2.736, 9.931], [-3.207, -1.859, 10.423], [-4.715, -4.626, 10.484], [-1.566, 0.943, 10.502], [-4.597, 0.918, 10.512], [-7.882, -4.534, 10.551], [-3.184, 3.688, 10.544], [-6.301, -1.776, 10.614], [-9.439, -1.819, 10.624], [-7.81, -0.784, 12.171], [-3.047, 1.588, 12.364], [-3.852, -1.733, 12.54], [-7.83, -4.701, 12.61], [-3.084, 5.088, 12.594], [-2.22, -0.401, 13.178], [-9.715, -4.875, 13.251], [-6.208, 1.158, 13.808], [-8.155, -2.223, 14.984], [-6.007, -4.712, 15.094], [-4.286, 1.672, 15.298], [-2.176, -0.669, 15.313], [-5.786, -0.939, 16.018], [-1.713, 3.163, 15.44], [-7.431, -7.535, 15.905], [-3.582, -3.327, 16.166], [-7.291, -5.677, 17.722], [-3.32, -1.528, 17.974], [-4.315, 1.486, 18.203], [-8.247, -2.628, 18.006], [-4.72, -4.301, 18.684], [-0.696, -0.179, 18.728], [-1.769, 2.924, 18.838], [-5.713, -1.268, 18.975], [-9.284, -3.344, 20.787], [-5.445, 0.502, 20.895], [-3.257, -1.784, 20.861], [-7.236, -5.842, 20.842]]}}, {"contact_face": "(110)", "contact_strains_percent": [3.1, -6.7], "area_angstrom2": 68.5, "formula": "Al35Ga50N72Y25", "electron_barrier_eV": 1.32, "hole_barrier_eV": 2.86, "interface_energy_J_per_m2": 0.72, "rough_electron_barrier_at_the_opposite_face_eV": 0.84, "depth_of_the_deepest_atom_whose_bonding_differs_from_the_bulks_angstrom": 5.2, "k_mesh": [6, 2, 1], "largest_force_eV_per_angstrom": 0.21, "relaxation_settled": false, "thickest_mixed_layer_angstrom": 2.0, "contact_atoms": 43, "contact_atoms_over_3.6_angstrom_from_the_semiconductors": 29, "structure_from_the_learned_potential": {"lattice_angstrom": [[4.718, 2.724, 0.0], [-6.291, 10.896, 0.0], [-2.935, 3.362, 37.262]], "species": ["Ga", "Ga", "Ga", "Ga", "Ga", "Ga", "Y", "Y", "Y", "Y", "Y", "Y", "N", "N", "N", "N", "N", "Al", "N", "Al", "Al", "N", "N", "Al", "Y", "Ga", "Ga", "N", "N", "Ga", "N", "Ga", "N", "N", "Ga", "N", "N", "N", "Ga", "Ga", "Ga", "Al", "Al", "Al", "Al", "Al", "Al", "Al", "Al", "N", "N", "N", "N", "N", "N", "N", "N", "Ga", "Ga", "Ga", "Ga", "Ga", "Ga", "Ga", "Ga", "N", "N", "N", "N", "N", "N", "N", "N", "Al", "Al", "Al", "Al", "Al", "Al", "Al", "Al", "N", "N", "N", "N", "N", "N", "N", "N", "Ga", "Ga", "Ga", "Ga", "Ga", "Ga", "Ga", "Ga", "N", "N", "N", "N", "N", "N", "N", "N", "Al", "Al", "Al", "Al", "Al", "Al", "Al", "Al", "N", "N", "N", "N", "N", "N", "N", "N", "Ga", "Ga", "Ga", "Ga", "Ga", "Ga", "Ga", "Ga", "N", "N", "N", "N", "N", "N", "N", "N", "Al", "Al", "Al", "Al", "Al", "Al", "Al", "N", "N", "N", "N", "N", "N", "Y", "N", "N", "Y", "Y", "Y", "Y", "Y", "Ga", "Ga", "Ga", "Ga", "Ga", "Ga", "Y", "Y", "Y", "Y", "Y", "Y", "Ga", "Ga", "Ga", "Ga", "Ga", "Ga", "Y", "Y", "Y", "Y", "Y", "Y"], "cartesian_positions_angstrom": [[-5.019, 11.239, -15.189], [-0.856, 3.996, -14.972], [-2.901, 7.625, -14.757], [3.783, 4.167, -14.491], [-0.455, 11.559, -14.39], [1.587, 7.752, -14.091], [1.508, 2.762, -13.547], [-2.829, 10.379, -13.339], [-0.742, 6.366, -13.045], [3.144, 5.594, -11.845], [-1.27, 13.64, -11.79], [0.412, 10.731, -11.518], [-3.878, 12.135, -11.72], [0.703, 3.854, -11.717], [-2.474, 9.409, -11.251], [-1.384, 6.502, -10.81], [3.625, 3.87, -10.5], [2.029, 2.832, -10.721], [-1.026, 11.965, -10.378], [-2.742, 11.129, -10.517], [-1.365, 8.296, -10.209], [0.355, 9.015, -10.112], [2.057, 6.492, -9.971], [1.816, 8.143, -10.736], [0.235, 5.09, -9.935], [3.415, 3.857, -8.537], [-1.282, 12.068, -8.434], [1.527, 3.035, -8.959], [-3.123, 11.223, -8.724], [0.212, 9.313, -8.193], [-1.551, 8.359, -8.203], [1.896, 6.531, -8.016], [-3.057, 5.588, -7.321], [0.167, 5.525, -7.42], [1.731, 1.278, -7.878], [4.812, 2.882, -7.521], [-1.408, 2.731, -7.353], [0.071, 11.059, -7.421], [-3.022, 9.639, -7.548], [0.444, 3.425, -7.409], [-1.463, 6.572, -7.624], [-0.047, 10.936, -5.506], [-3.139, 10.841, -5.364], [1.572, 8.186, -5.425], [-1.584, 8.224, -5.086], [3.173, 5.415, -5.422], [0.085, 5.457, -5.419], [-0.002, 0.01, -5.528], [1.609, 2.666, -5.35], [-1.584, 11.819, -4.875], [-4.727, 11.748, -4.805], [0.005, 9.105, -4.884], [-3.189, 9.004, -4.744], [1.608, 6.385, -4.86], [-1.533, 6.38, -4.945], [3.165, 3.624, -4.845], [-0.009, 3.665, -4.816], [-1.573, 11.804, -2.846], [-4.718, 11.804, -2.846], [0.0, 9.08, -2.846], [-3.145, 9.08, -2.846], [1.573, 6.356, -2.846], [-1.573, 6.356, -2.846], [3.145, 3.632, -2.846], [0.0, 3.632, -2.846], [0.0, 10.896, -2.178], [-3.145, 10.896, -2.178], [1.573, 8.172, -2.178], [-1.573, 8.172, -2.178], [3.145, 5.448, -2.178], [0.0, 5.448, -2.178], [0.0, 0.0, -2.178], [1.573, 2.724, -2.178], [0.0, 10.896, -0.286], [-3.145, 10.896, -0.286], [1.573, 8.172, -0.286], [-1.573, 8.172, -0.286], [3.145, 5.448, -0.286], [0.0, 5.448, -0.286], [0.0, 0.0, -0.286], [1.573, 2.724, -0.286], [-1.573, 11.804, 0.286], [-4.718, 11.804, 0.286], [0.0, 9.08, 0.286], [-3.145, 9.08, 0.286], [1.573, 6.356, 0.286], [-1.573, 6.356, 0.286], [3.145, 3.632, 0.286], [0.0, 3.632, 0.286], [-1.573, 11.804, 2.252], [-4.718, 11.804, 2.252], [0.0, 9.08, 2.252], [-3.145, 9.08, 2.252], [1.573, 6.356, 2.252], [-1.573, 6.356, 2.252], [3.145, 3.632, 2.252], [0.0, 3.632, 2.252], [0.0, 10.896, 2.919], [-3.145, 10.896, 2.919], [1.573, 8.172, 2.919], [-1.573, 8.172, 2.919], [3.145, 5.448, 2.919], [0.0, 5.448, 2.919], [0.0, 0.0, 2.919], [1.573, 2.724, 2.919], [-0.002, 10.892, 4.794], [-3.15, 10.899, 4.804], [1.578, 8.169, 4.804], [-1.566, 8.168, 4.798], [3.151, 5.448, 4.818], [0.005, 5.444, 4.815], [-0.005, 0.006, 4.806], [1.572, 2.733, 4.807], [-1.57, 11.803, 5.378], [-4.724, 11.813, 5.382], [0.004, 9.077, 5.392], [-3.145, 9.069, 5.366], [1.575, 6.359, 5.403], [-1.572, 6.357, 5.394], [3.142, 3.633, 5.413], [0.002, 3.633, 5.418], [-3.149, 9.053, 7.293], [-1.567, 11.803, 7.316], [0.013, 9.076, 7.336], [-1.568, 6.364, 7.338], [1.549, 0.958, 7.326], [1.582, 6.366, 7.353], [0.028, 3.616, 7.387], [3.115, 3.62, 7.38], [-3.168, 10.879, 7.919], [-6.285, 10.891, 8.008], [-0.0, 5.463, 8.027], [-1.565, 8.19, 8.022], [0.001, 10.89, 8.02], [3.139, 5.448, 8.049], [-3.133, 5.461, 8.053], [1.576, 2.717, 8.125], [-3.235, 10.801, 9.733], [-0.044, 5.479, 9.883], [-6.231, 10.832, 9.864], [-1.581, 8.228, 9.886], [-0.033, 10.906, 9.887], [-1.564, 2.759, 9.914], [-3.091, 5.478, 9.926], [-1.676, 11.729, 10.446], [-3.152, 9.017, 10.565], [-1.585, 6.472, 10.593], [1.524, 6.389, 10.605], [0.027, 9.089, 10.646], [-0.298, 3.869, 10.716], [1.608, 2.732, 10.536], [-4.654, 11.376, 10.782], [3.57, 3.826, 10.787], [-0.104, 7.065, 12.228], [-2.458, 10.56, 12.258], [-3.54, 7.39, 12.553], [-1.479, 3.656, 12.63], [-6.049, 11.189, 12.655], [-3.581, 12.343, 14.254], [0.73, 5.074, 14.266], [-1.438, 8.701, 14.252], [0.454, 2.54, 14.608], [-1.707, 6.071, 14.581], [-3.92, 9.716, 14.624], [0.718, 7.541, 15.941], [-1.449, 11.138, 15.966], [2.844, 3.873, 15.953], [-2.679, 8.013, 16.945], [-4.754, 11.608, 16.984], [-0.53, 4.369, 16.945], [-0.292, 9.413, 18.242], [-2.358, 12.976, 18.274], [1.889, 5.757, 18.202], [-0.482, 6.849, 18.702], [-2.614, 10.452, 18.821], [1.632, 3.177, 18.738], [-2.834, 5.545, 19.964], [-4.945, 9.138, 20.141], [-0.653, 1.772, 20.022], [-1.443, 8.739, 21.088], [-3.504, 12.326, 21.184], [0.692, 5.066, 20.893]]}, "structure_relaxed_in_r2scan": {"lattice_angstrom": [[4.718, 2.724, 0.0], [-6.291, 10.896, 0.0], [-2.996, 3.748, 37.185]], "species": ["Ga", "Ga", "Ga", "Ga", "Ga", "Ga", "Y", "Y", "Y", "Y", "Y", "Y", "N", "N", "N", "N", "N", "Al", "N", "Al", "Al", "N", "N", "Al", "Y", "Ga", "Ga", "N", "N", "Ga", "N", "Ga", "N", "N", "Ga", "N", "N", "N", "Ga", "Ga", "Ga", "Al", "Al", "Al", "Al", "Al", "Al", "Al", "Al", "N", "N", "N", "N", "N", "N", "N", "N", "Ga", "Ga", "Ga", "Ga", "Ga", "Ga", "Ga", "Ga", "N", "N", "N", "N", "N", "N", "N", "N", "Al", "Al", "Al", "Al", "Al", "Al", "Al", "Al", "N", "N", "N", "N", "N", "N", "N", "N", "Ga", "Ga", "Ga", "Ga", "Ga", "Ga", "Ga", "Ga", "N", "N", "N", "N", "N", "N", "N", "N", "Al", "Al", "Al", "Al", "Al", "Al", "Al", "Al", "N", "N", "N", "N", "N", "N", "N", "N", "Ga", "Ga", "Ga", "Ga", "Ga", "Ga", "Ga", "Ga", "N", "N", "N", "N", "N", "N", "N", "N", "Al", "Al", "Al", "Al", "Al", "Al", "Al", "N", "N", "N", "N", "N", "N", "Y", "N", "N", "Y", "Y", "Y", "Y", "Y", "Ga", "Ga", "Ga", "Ga", "Ga", "Ga", "Y", "Y", "Y", "Y", "Y", "Y", "Ga", "Ga", "Ga", "Ga", "Ga", "Ga", "Y", "Y", "Y", "Y", "Y", "Y"], "cartesian_positions_angstrom": [[-4.908, 10.951, -15.104], [-0.757, 3.656, -14.956], [-2.747, 7.289, -14.668], [3.888, 3.872, -14.404], [-0.327, 11.261, -14.317], [1.696, 7.55, -13.871], [1.597, 2.509, -13.476], [-2.681, 10.021, -13.379], [-0.361, 5.695, -12.99], [3.005, 5.371, -11.807], [-1.193, 13.488, -11.728], [0.436, 10.508, -11.447], [-3.841, 12.021, -11.622], [0.949, 3.923, -11.732], [-2.492, 9.222, -11.268], [-1.484, 6.345, -10.038], [3.728, 3.751, -10.417], [2.14, 2.716, -10.653], [-0.981, 11.792, -10.348], [-2.68, 10.935, -10.545], [-1.167, 8.002, -10.807], [0.266, 8.816, -9.971], [1.986, 6.255, -9.865], [1.806, 7.944, -10.54], [0.261, 4.81, -9.781], [3.472, 3.759, -8.479], [-1.289, 11.918, -8.428], [1.634, 2.819, -8.859], [-3.031, 10.923, -8.749], [0.139, 9.119, -8.073], [-1.484, 8.278, -7.33], [1.858, 6.396, -7.93], [-3.026, 5.486, -7.29], [0.161, 5.406, -7.377], [1.915, 0.986, -7.709], [4.833, 2.743, -7.483], [-1.367, 2.638, -7.309], [0.079, 10.957, -7.386], [-3.077, 9.366, -7.653], [0.504, 3.3, -7.341], [-1.497, 6.447, -7.982], [-0.018, 10.909, -5.45], [-3.212, 10.946, -5.358], [1.616, 8.189, -5.397], [-1.532, 8.202, -5.398], [3.162, 5.396, -5.402], [0.032, 5.461, -5.42], [-0.018, -0.023, -5.52], [1.567, 2.691, -5.254], [-1.584, 11.806, -4.848], [-4.794, 11.783, -4.741], [0.034, 9.099, -4.832], [-3.144, 9.076, -4.831], [1.601, 6.355, -4.842], [-1.533, 6.384, -4.837], [3.157, 3.601, -4.817], [-0.036, 3.659, -4.764], [-1.573, 11.804, -2.846], [-4.718, 11.804, -2.846], [0.0, 9.08, -2.846], [-3.145, 9.08, -2.846], [1.573, 6.356, -2.846], [-1.573, 6.356, -2.846], [3.145, 3.632, -2.846], [0.0, 3.632, -2.846], [0.0, 10.896, -2.178], [-3.145, 10.896, -2.178], [1.573, 8.172, -2.178], [-1.573, 8.172, -2.178], [3.145, 5.448, -2.178], [0.0, 5.448, -2.178], [0.0, 0.0, -2.178], [1.573, 2.724, -2.178], [0.0, 10.896, -0.286], [-3.145, 10.896, -0.286], [1.573, 8.172, -0.286], [-1.573, 8.172, -0.286], [3.145, 5.448, -0.286], [0.0, 5.448, -0.286], [0.0, 0.0, -0.286], [1.573, 2.724, -0.286], [-1.573, 11.804, 0.286], [-4.718, 11.804, 0.286], [0.0, 9.08, 0.286], [-3.145, 9.08, 0.286], [1.573, 6.356, 0.286], [-1.573, 6.356, 0.286], [3.145, 3.632, 0.286], [0.0, 3.632, 0.286], [-1.573, 11.804, 2.252], [-4.718, 11.804, 2.252], [0.0, 9.08, 2.252], [-3.145, 9.08, 2.252], [1.573, 6.356, 2.252], [-1.573, 6.356, 2.252], [3.145, 3.632, 2.252], [0.0, 3.632, 2.252], [0.0, 10.896, 2.919], [-3.145, 10.896, 2.919], [1.573, 8.172, 2.919], [-1.573, 8.172, 2.919], [3.145, 5.448, 2.919], [0.0, 5.448, 2.919], [0.0, 0.0, 2.919], [1.573, 2.724, 2.919], [-0.003, 10.892, 4.801], [-3.152, 10.9, 4.813], [1.578, 8.169, 4.811], [-1.567, 8.168, 4.805], [3.151, 5.446, 4.828], [0.005, 5.442, 4.824], [-0.007, 0.007, 4.815], [1.57, 2.732, 4.817], [-1.57, 11.804, 5.369], [-4.726, 11.814, 5.375], [0.005, 9.077, 5.379], [-3.144, 9.071, 5.356], [1.575, 6.36, 5.395], [-1.571, 6.357, 5.386], [3.14, 3.631, 5.406], [0.002, 3.632, 5.413], [-3.149, 9.053, 7.297], [-1.569, 11.805, 7.323], [0.016, 9.076, 7.337], [-1.565, 6.363, 7.345], [1.544, 0.96, 7.338], [1.583, 6.364, 7.361], [0.028, 3.613, 7.405], [3.113, 3.615, 7.395], [-3.17, 10.88, 7.894], [-6.286, 10.889, 7.994], [0.002, 5.461, 8.01], [-1.563, 8.191, 7.995], [0.0, 10.889, 7.991], [3.138, 5.445, 8.031], [-3.131, 5.461, 8.028], [1.576, 2.715, 8.121], [-3.229, 10.798, 9.721], [-0.046, 5.484, 9.887], [-6.236, 10.82, 9.869], [-1.579, 8.226, 9.885], [-0.031, 10.902, 9.883], [-1.572, 2.752, 9.912], [-3.092, 5.483, 9.928], [-1.671, 11.716, 10.408], [-3.152, 9.017, 10.507], [-1.581, 6.47, 10.545], [1.524, 6.394, 10.572], [0.029, 9.09, 10.596], [-0.303, 3.866, 10.674], [1.591, 2.722, 10.62], [-4.652, 11.369, 10.745], [3.559, 3.817, 10.739], [-0.118, 7.077, 12.235], [-2.488, 10.56, 12.237], [-3.589, 7.411, 12.591], [-1.49, 3.692, 12.624], [-6.052, 11.173, 12.675], [-3.55, 12.383, 14.2], [0.744, 5.116, 14.228], [-1.424, 8.74, 14.22], [0.466, 2.567, 14.573], [-1.695, 6.121, 14.596], [-3.888, 9.763, 14.655], [0.747, 7.575, 15.929], [-1.424, 11.193, 15.942], [2.855, 3.927, 15.944], [-2.64, 8.06, 16.972], [-4.737, 11.685, 16.965], [-0.495, 4.416, 16.944], [-0.238, 9.47, 18.209], [-2.328, 13.053, 18.262], [1.93, 5.8, 18.197], [-0.447, 6.901, 18.711], [-2.57, 10.528, 18.794], [1.664, 3.234, 18.761], [-2.796, 5.597, 19.942], [-4.888, 9.226, 20.102], [-0.61, 1.827, 20.036], [-1.397, 8.823, 21.033], [-3.419, 12.365, 21.215], [0.754, 5.152, 20.906]]}}, {"contact_face": "(001)", "contact_strains_percent": [0.5, -3.4], "area_angstrom2": 68.5, "formula": "Al32Ga55N69Y25", "electron_barrier_eV": 1.91, "hole_barrier_eV": 2.27, "interface_energy_J_per_m2": 0.88, "rough_electron_barrier_at_the_opposite_face_eV": 1.12, "depth_of_the_deepest_atom_whose_bonding_differs_from_the_bulks_angstrom": 5.3, "k_mesh": [4, 4, 1], "largest_force_eV_per_angstrom": 0.141, "relaxation_settled": true, "thickest_mixed_layer_angstrom": 1.9, "contact_atoms": 47, "contact_atoms_over_3.6_angstrom_from_the_semiconductors": 24, "structure_from_the_learned_potential": {"lattice_angstrom": [[6.291, 5.448, 0.0], [-6.291, 5.448, 0.0], [-5.636, 0.154, 38.18]], "species": ["Ga", "Ga", "Ga", "Y", "Y", "Y", "N", "Y", "Ga", "Ga", "Ga", "N", "Y", "Y", "N", "N", "Y", "Ga", "N", "Ga", "N", "Ga", "N", "Ga", "N", "N", "N", "Ga", "Ga", "N", "N", "Ga", "Ga", "Al", "Al", "Al", "Al", "Al", "Al", "Al", "Al", "N", "N", "N", "N", "N", "N", "N", "N", "Ga", "Ga", "Ga", "Ga", "Ga", "Ga", "Ga", "Ga", "N", "N", "N", "N", "N", "N", "N", "N", "Al", "Al", "Al", "Al", "Al", "Al", "Al", "Al", "N", "N", "N", "N", "N", "N", "N", "N", "Ga", "Ga", "Ga", "Ga", "Ga", "Ga", "Ga", "Ga", "N", "N", "N", "N", "N", "N", "N", "N", "Al", "Al", "Al", "Al", "Al", "Al", "Al", "Al", "N", "N", "N", "N", "N", "N", "N", "N", "Ga", "Ga", "Ga", "Ga", "Ga", "Ga", "Ga", "Ga", "N", "N", "N", "N", "N", "N", "N", "N", "Al", "Al", "Al", "Al", "Al", "Al", "Al", "Al", "N", "N", "N", "N", "N", "N", "N", "N", "Y", "Y", "Ga", "Ga", "Y", "N", "Ga", "Ga", "Y", "Y", "Ga", "Y", "Y", "Y", "Y", "Ga", "Ga", "Ga", "Ga", "Ga", "Ga", "Y", "Y", "Y", "Y", "Y", "Y", "Ga", "Ga", "Ga", "Ga", "Ga", "Ga", "Y", "Y", "Y"], "cartesian_positions_angstrom": [[-1.124, 9.423, -13.393], [0.997, 3.758, -13.319], [-3.384, 3.691, -13.441], [0.556, 6.828, -13.147], [-1.13, 1.483, -13.205], [-3.039, 6.873, -13.086], [-1.11, 6.273, -11.714], [-1.518, 4.101, -11.176], [2.64, 7.667, -11.29], [-1.876, 7.589, -10.466], [1.259, 2.447, -11.102], [4.507, 6.904, -11.026], [-5.322, 4.685, -10.906], [3.314, 4.807, -11.177], [-3.489, 3.797, -10.032], [0.45, 3.865, -9.976], [0.595, 6.077, -9.758], [4.726, 6.556, -9.061], [-6.22, 5.457, -9.018], [-3.19, 3.669, -8.13], [2.974, 5.457, -9.001], [0.055, 3.616, -8.067], [-1.575, 2.609, -7.626], [-4.939, 6.23, -7.669], [1.591, 8.169, -7.311], [-1.594, 8.411, -7.211], [0.075, 5.517, -7.407], [3.098, 3.886, -7.742], [0.014, 9.44, -7.591], [1.581, 2.708, -7.304], [-3.149, 5.476, -7.341], [2.065, 6.219, -7.341], [-1.666, 6.581, -8.02], [-3.122, 5.435, -5.42], [-1.579, 8.196, -5.332], [-1.572, 2.667, -5.556], [-0.023, 5.45, -5.448], [1.587, 8.196, -5.377], [0.047, -0.01, -5.347], [1.561, 2.73, -5.384], [3.131, 5.447, -5.276], [-4.683, 6.367, -4.806], [3.127, 3.626, -4.787], [-3.106, 3.612, -4.871], [-1.572, 6.365, -4.852], [0.011, 9.07, -4.785], [4.738, 6.347, -4.842], [-0.034, 3.622, -4.898], [1.526, 6.376, -4.789], [-4.718, 6.356, -2.846], [3.145, 3.632, -2.846], [-3.145, 3.632, -2.846], [-1.573, 6.356, -2.846], [0.0, 9.08, -2.846], [4.718, 6.356, -2.846], [0.0, 3.632, -2.846], [1.573, 6.356, -2.846], [-3.145, 5.448, -2.178], [-1.573, 8.172, -2.178], [-1.573, 2.724, -2.178], [0.0, 5.448, -2.178], [1.573, 8.172, -2.178], [0.0, 0.0, -2.178], [1.573, 2.724, -2.178], [3.145, 5.448, -2.178], [-3.145, 5.448, -0.286], [-1.573, 8.172, -0.286], [-1.573, 2.724, -0.286], [0.0, 5.448, -0.286], [1.573, 8.172, -0.286], [0.0, 0.0, -0.286], [1.573, 2.724, -0.286], [3.145, 5.448, -0.286], [-4.718, 6.356, 0.286], [3.145, 3.632, 0.286], [-3.145, 3.632, 0.286], [-1.573, 6.356, 0.286], [0.0, 9.08, 0.286], [4.718, 6.356, 0.286], [0.0, 3.632, 0.286], [1.573, 6.356, 0.286], [-4.718, 6.356, 2.252], [3.145, 3.632, 2.252], [-3.145, 3.632, 2.252], [-1.573, 6.356, 2.252], [0.0, 9.08, 2.252], [4.718, 6.356, 2.252], [0.0, 3.632, 2.252], [1.573, 6.356, 2.252], [-3.145, 5.448, 2.919], [-1.573, 8.172, 2.919], [-1.573, 2.724, 2.919], [0.0, 5.448, 2.919], [1.573, 8.172, 2.919], [0.0, 0.0, 2.919], [1.573, 2.724, 2.919], [3.145, 5.448, 2.919], [-3.147, 5.45, 4.811], [-1.571, 8.171, 4.812], [-1.572, 2.723, 4.812], [0.0, 5.451, 4.806], [1.574, 8.178, 4.808], [0.004, 0.002, 4.811], [1.574, 2.715, 4.809], [3.148, 5.45, 4.806], [-4.718, 6.35, 5.416], [3.141, 3.632, 5.378], [-3.145, 3.635, 5.39], [-1.575, 6.352, 5.395], [-0.0, 9.084, 5.39], [4.72, 6.352, 5.395], [0.005, 3.633, 5.378], [1.573, 6.361, 5.382], [0.02, 3.636, 7.322], [3.126, 3.636, 7.322], [1.573, 6.378, 7.328], [-3.139, 3.646, 7.344], [-0.006, 9.094, 7.344], [-1.581, 6.346, 7.354], [4.727, 6.346, 7.355], [-4.718, 6.331, 7.394], [-1.554, 2.731, 7.977], [-1.592, 8.179, 7.977], [0.017, 5.452, 8.012], [3.128, 5.452, 8.012], [1.572, 8.189, 8.006], [1.573, 2.718, 8.024], [-0.015, 10.885, 8.076], [-3.131, 5.437, 8.076], [-1.529, 2.75, 9.829], [-1.615, 8.197, 9.828], [0.036, 5.454, 9.88], [3.112, 5.454, 9.88], [1.573, 8.247, 9.876], [1.574, 2.686, 9.901], [-3.096, 5.407, 9.998], [-0.047, 10.856, 9.998], [0.022, 3.64, 10.484], [3.123, 3.64, 10.485], [4.663, 6.396, 10.519], [-1.517, 6.395, 10.519], [-4.718, 6.326, 10.521], [-3.097, 3.559, 10.552], [-0.048, 9.006, 10.552], [1.574, 6.455, 10.607], [-0.248, 7.276, 12.176], [3.395, 7.278, 12.178], [0.123, 3.938, 12.46], [3.026, 3.936, 12.462], [-4.716, 6.446, 12.745], [-4.723, 4.422, 13.74], [-0.603, 2.248, 14.439], [-2.538, 7.69, 14.442], [-0.554, 10.066, 14.592], [-2.6, 4.616, 14.597], [1.573, 7.942, 14.624], [1.571, 4.814, 14.711], [1.57, 1.56, 16.561], [-0.531, 7.062, 16.646], [3.678, 7.059, 16.646], [1.571, 9.324, 16.765], [-0.513, 3.869, 16.589], [3.66, 3.865, 16.589], [1.571, 7.701, 18.749], [-0.515, 2.28, 18.669], [-2.63, 7.726, 18.672], [1.572, 4.619, 18.652], [-0.532, 10.066, 18.691], [-2.61, 4.634, 18.675], [1.561, 1.565, 20.736], [-0.523, 7.012, 20.795], [3.68, 7.029, 20.748], [1.586, 9.355, 20.766], [-0.52, 3.908, 20.74], [3.663, 3.893, 20.724], [1.65, 7.754, 22.838], [-0.544, 2.35, 22.817], [-2.687, 7.714, 22.797], [1.6, 4.683, 22.771], [-0.537, 10.038, 22.821], [-2.628, 4.685, 22.847]]}, "structure_relaxed_in_r2scan": {"lattice_angstrom": [[6.291, 5.448, 0.0], [-6.291, 5.448, 0.0], [-5.875, 0.28, 37.856]], "species": ["Ga", "Ga", "Ga", "Y", "Y", "Y", "N", "Y", "Ga", "Ga", "Ga", "N", "Y", "Y", "N", "N", "Y", "Ga", "N", "Ga", "N", "Ga", "N", "Ga", "N", "N", "N", "Ga", "Ga", "N", "N", "Ga", "Ga", "Al", "Al", "Al", "Al", "Al", "Al", "Al", "Al", "N", "N", "N", "N", "N", "N", "N", "N", "Ga", "Ga", "Ga", "Ga", "Ga", "Ga", "Ga", "Ga", "N", "N", "N", "N", "N", "N", "N", "N", "Al", "Al", "Al", "Al", "Al", "Al", "Al", "Al", "N", "N", "N", "N", "N", "N", "N", "N", "Ga", "Ga", "Ga", "Ga", "Ga", "Ga", "Ga", "Ga", "N", "N", "N", "N", "N", "N", "N", "N", "Al", "Al", "Al", "Al", "Al", "Al", "Al", "Al", "N", "N", "N", "N", "N", "N", "N", "N", "Ga", "Ga", "Ga", "Ga", "Ga", "Ga", "Ga", "Ga", "N", "N", "N", "N", "N", "N", "N", "N", "Al", "Al", "Al", "Al", "Al", "Al", "Al", "Al", "N", "N", "N", "N", "N", "N", "N", "N", "Y", "Y", "Ga", "Ga", "Y", "N", "Ga", "Ga", "Y", "Y", "Ga", "Y", "Y", "Y", "Y", "Ga", "Ga", "Ga", "Ga", "Ga", "Ga", "Y", "Y", "Y", "Y", "Y", "Y", "Ga", "Ga", "Ga", "Ga", "Ga", "Ga", "Y", "Y", "Y"], "cartesian_positions_angstrom": [[-0.881, 9.341, -13.19], [1.221, 3.626, -13.057], [-3.145, 3.57, -13.199], [0.874, 6.757, -13.045], [-0.879, 1.376, -12.914], [-2.791, 6.876, -12.871], [-0.825, 6.283, -11.586], [-1.28, 4.132, -11.032], [2.99, 7.554, -11.112], [-1.551, 7.604, -10.278], [1.376, 2.201, -10.59], [4.92, 6.657, -10.652], [-5.134, 4.559, -10.88], [3.49, 4.693, -10.973], [-3.302, 3.742, -9.962], [0.624, 3.863, -9.841], [0.809, 6.078, -9.64], [4.844, 6.446, -8.614], [-6.326, 5.46, -7.512], [-3.14, 3.653, -8.058], [3.072, 5.434, -8.837], [0.111, 3.646, -7.96], [-1.526, 2.677, -7.483], [-4.669, 6.412, -8.133], [1.646, 8.09, -7.304], [-1.582, 8.278, -7.198], [0.145, 5.509, -7.304], [3.166, 3.802, -7.726], [-0.003, 8.986, -8.102], [1.647, 2.737, -7.251], [-3.129, 5.465, -7.325], [2.123, 6.175, -7.224], [-1.592, 6.454, -7.991], [-3.152, 5.454, -5.426], [-1.558, 8.186, -5.341], [-1.573, 2.694, -5.506], [-0.017, 5.45, -5.393], [1.571, 8.212, -5.384], [-0.02, 0.011, -5.52], [1.57, 2.704, -5.372], [3.136, 5.445, -5.193], [-4.739, 6.337, -4.842], [3.14, 3.614, -4.765], [-3.121, 3.629, -4.85], [-1.58, 6.359, -4.819], [0.008, 9.116, -4.829], [4.732, 6.358, -4.828], [-0.016, 3.623, -4.848], [1.521, 6.394, -4.741], [-4.718, 6.356, -2.846], [3.145, 3.632, -2.846], [-3.145, 3.632, -2.846], [-1.573, 6.356, -2.846], [0.0, 9.08, -2.846], [4.718, 6.356, -2.846], [0.0, 3.632, -2.846], [1.573, 6.356, -2.846], [-3.145, 5.448, -2.178], [-1.573, 8.172, -2.178], [-1.573, 2.724, -2.178], [0.0, 5.448, -2.178], [1.573, 8.172, -2.178], [0.0, 0.0, -2.178], [1.573, 2.724, -2.178], [3.145, 5.448, -2.178], [-3.145, 5.448, -0.286], [-1.573, 8.172, -0.286], [-1.573, 2.724, -0.286], [0.0, 5.448, -0.286], [1.573, 8.172, -0.286], [0.0, 0.0, -0.286], [1.573, 2.724, -0.286], [3.145, 5.448, -0.286], [-4.718, 6.356, 0.286], [3.145, 3.632, 0.286], [-3.145, 3.632, 0.286], [-1.573, 6.356, 0.286], [0.0, 9.08, 0.286], [4.718, 6.356, 0.286], [0.0, 3.632, 0.286], [1.573, 6.356, 0.286], [-4.718, 6.356, 2.252], [3.145, 3.632, 2.252], [-3.145, 3.632, 2.252], [-1.573, 6.356, 2.252], [0.0, 9.08, 2.252], [4.718, 6.356, 2.252], [0.0, 3.632, 2.252], [1.573, 6.356, 2.252], [-3.145, 5.448, 2.919], [-1.573, 8.172, 2.919], [-1.573, 2.724, 2.919], [0.0, 5.448, 2.919], [1.573, 8.172, 2.919], [0.0, 0.0, 2.919], [1.573, 2.724, 2.919], [3.145, 5.448, 2.919], [-3.147, 5.446, 4.817], [-1.572, 8.167, 4.818], [-1.572, 2.719, 4.818], [-0.0, 5.447, 4.811], [1.574, 8.175, 4.813], [0.003, -0.002, 4.817], [1.574, 2.712, 4.815], [3.147, 5.447, 4.811], [-4.717, 6.346, 5.409], [3.142, 3.63, 5.374], [-3.143, 3.631, 5.385], [-1.573, 6.348, 5.39], [-0.0, 9.079, 5.384], [4.72, 6.349, 5.39], [0.006, 3.63, 5.374], [1.574, 6.358, 5.376], [0.02, 3.627, 7.328], [3.13, 3.627, 7.328], [1.575, 6.37, 7.331], [-3.138, 3.637, 7.35], [-0.004, 9.085, 7.35], [-1.581, 6.338, 7.36], [4.73, 6.338, 7.36], [-4.716, 6.322, 7.398], [-1.554, 2.721, 7.966], [-1.588, 8.169, 7.965], [0.019, 5.445, 7.997], [3.13, 5.445, 7.997], [1.575, 8.18, 7.995], [1.575, 2.709, 8.006], [-0.011, 10.876, 8.063], [-3.131, 5.428, 8.063], [-1.529, 2.736, 9.836], [-1.61, 8.183, 9.836], [0.036, 5.444, 9.88], [3.114, 5.444, 9.88], [1.575, 8.229, 9.886], [1.575, 2.684, 9.899], [-3.098, 5.391, 10.007], [-0.043, 10.839, 10.006], [0.022, 3.63, 10.46], [3.129, 3.63, 10.46], [4.672, 6.378, 10.5], [-1.521, 6.378, 10.499], [-4.716, 6.321, 10.502], [-3.097, 3.545, 10.537], [-0.043, 8.993, 10.535], [1.576, 6.436, 10.583], [-0.261, 7.244, 12.198], [3.411, 7.246, 12.199], [0.081, 3.968, 12.44], [3.076, 3.962, 12.439], [-4.721, 6.536, 12.734], [-4.722, 4.542, 13.756], [-0.644, 2.278, 14.41], [-2.5, 7.719, 14.412], [-0.579, 10.1, 14.55], [-2.571, 4.656, 14.549], [1.572, 8.026, 14.556], [1.582, 4.808, 14.673], [1.578, 1.592, 16.494], [-0.509, 7.094, 16.595], [3.66, 7.098, 16.589], [1.565, 9.349, 16.704], [-0.512, 3.888, 16.553], [3.666, 3.879, 16.559], [1.578, 7.734, 18.679], [-0.496, 2.319, 18.609], [-2.642, 7.758, 18.618], [1.576, 4.679, 18.584], [-0.516, 10.119, 18.659], [-2.623, 4.692, 18.623], [1.548, 1.565, 20.688], [-0.51, 7.031, 20.723], [3.698, 7.049, 20.66], [1.592, 9.373, 20.714], [-0.522, 3.942, 20.654], [3.663, 3.922, 20.641], [1.682, 7.754, 22.765], [-0.552, 2.423, 22.706], [-2.663, 7.763, 22.698], [1.616, 4.714, 22.704], [-0.512, 10.05, 22.754], [-2.651, 4.726, 22.765]]}}], "notes_on_the_results": {"notes": ["in cells 1 and 2 one or more of the contact's atoms have at least four N neighbours, as in their nitride, which the mixed layer's thickness can miss; the barrier is that of this reacted interface", "the relaxation of cell 2 stopped before it had settled, so those values aren't a fully relaxed interface's", "in 2 of its 3 cells the two crystals have mixed, so the interface isn't abrupt: the barrier there is that of the mixed layer found, and not of the contact's own crystal and face, and the interface energy includes the heat of that reaction, as far as this thin cell and short search let it go", "the search could add or remove atoms at the chemical potentials given, as if from a reservoir, and the interface energy includes what that gained; had the two crystals been their only source, with pure elements left over or the alloy's proportions shifted, the same cells would give 1.42 J/m², or less if those elements reacted in turn"]}, "run_times": ["structure search with the learned potential PET-MAD, 5 runs (174 to 188 atoms): 799 to 997 s each on 16 vCPUs (AMD EPYC).", "r²SCAN relaxation in our DFT code, 3 runs (174 to 182 atoms): 666 to 1,298 s each on 16 vCPUs (Intel Xeon).", "r²SCAN single point in our DFT code (174 atoms): 1,155 s on 16 vCPUs (Intel Xeon).", "r²SCAN single point in our DFT code, 2 runs (181 to 182 atoms): 187 to 342 s each on 16 vCPUs (Intel Xeon)."]}